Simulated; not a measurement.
{"formula": "MgCoH3", "space_group": "Pm-3m", "property": "magnetic ground state among collinear orders", "method": {"name": "r²SCAN", "program": "dft", "known_error": "On insulators without a U in our tests, it told rightly whether a magnet has a net moment or is an antiferromagnet in 124 of 135, missed measured ordered moments by 0.4 μB on average, and gave an order to 9 of 22 that really have none. Its competing phases and elements may have used any of our builds. Put on one zero, their energies agreed within 0.13 meV per atom in nine of ten, but about one magnetic run in fifty ended in another state."}, "notes": ["The moments are spins alone, and a site's is that within a sphere whose radius is about 0.4 of its atom's shortest bond.", "r²SCAN puts the magnetic metals Cr, Fe and Co too low in energy beside many of their compounds, so this crystal's energy above the hull may be too high."], "caution": "Some of these results are doubtful; see the notes after them.", "structure": {"cell": {"a": 3.302}, "sites": [["Mg", "1a", 0, 0, 0], ["Co", "1b", 0.5, 0.5, 0.5], ["H", "3c", 0, 0.5, 0.5]], "relaxed_in": "r²SCAN", "starting_structure": "a calculated one from the Alexandria database"}, "values": {"magnetic_order": "antiferromagnetic", "kind_of_order_is_decided_in_this_method": true, "net_moment_μB_per_formula_unit": 0.0, "site_moments_μB": {"Co": [1.14, -1.14]}, "list_of_orders": [{"order": "the ground state's order (spins opposed in all of the Co–Co pairs at 3.27 Å)", "energy_meV_per_magnetic_atom": -194}, {"order": "spins opposed in 2/3 of the Co–Co pairs at 3.27 Å", "energy_meV_per_magnetic_atom": -50}, {"order": "parallel spins (0.1 μB on Co)", "energy_meV_per_magnetic_atom": 0}]}, "ground_state": {"method": "r²SCAN", "program": "dft", "energy_above_hull_meV_per_atom": 44}, "notes_on_the_results": {"notes": ["By their coarse meshes of k-points, the list's energies can be several meV off.", "Spins are opposed in all of the Co–Co pairs at 3.30 Å and in none at 4.67 Å. The spins form alternating (111) layers, 1.9 Å apart.", "This is the lowest state found from seven collinear starts. The list's distances and energies, per Co, are from rougher runs with fewer k-points, on the structure relaxed from parallel spins. With the two compared states relaxed and with the full k-points, this state lies 208 meV per Co below parallel spins. In the list, the state at 0 is a metal.", "Without a U, the gap in r²SCAN of a compound with moments on an open d shell can be several times too narrow."]}}